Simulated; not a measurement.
{"formula": "LaIr2Si", "space_group": "Cmcm", "property": "relaxed structure and formation energy", "method": {"name": "r²SCAN", "program": "our DFT code", "known_error": "On alloys and other crystals with few anions or none in our tests, it missed measured formation enthalpies by 0.05 eV per atom and volumes by 1.5% on average. Its competing phases and elements may have used one too. Put on one zero, their energies agreed within 0.13 meV per atom in nine of ten, but about one magnetic run in fifty ended in another state."}, "notes": ["A learned potential took the relaxation's first steps, and DFT finished it. No distortion of lower symmetry was looked for, except any that an order of spins or orbitals brings, so the crystal may be unstable against one.", "The values with spin–orbit coupling rest on a further run, with no atom moved. All the others leave it out. In our tests on six compounds, our DFT code and VASP differed by 0.01 eV per atom on average in the coupling's effect on the formation energy.", "The hull is built from a list of measured and predicted phases of these elements, in the same method. Most of those were relaxed by a learned potential and then loosely by DFT, which in a few left the potential's cell as it was.", "In our tests the cohesive energies of 22 transition metals missed by 0.4 eV per atom on average, and a compound carries its elements' errors in proportion.", "The states at the Fermi level are averaged over about 0.1 eV.", "A label such as Ir1 counts that element's sites, in the structure's order.", "The formation energy is relative to double hcp La, fcc Ir and diamond Si."], "structure": {"cell": {"a": 4.16, "b": 17.747, "c": 4.115}, "sites": [["La", "4c", 0, 0.0991, 0.25], ["Ir", "4c", 0, 0.4553, 0.25], ["Ir", "4c", 0, 0.7508, 0.25], ["Si", "4c", 0, 0.3207, 0.25]], "relaxed_in": "r²SCAN", "before_relaxation": {"source": "a calculated one from the Open Quantum Materials Database", "space_group": "Cmcm", "cell": {"a": 4.173, "b": 17.838, "c": 4.14}, "sites": [["La", "4c", 0, 0.0998, 0.25], ["Ir", "4c", 0, 0.4556, 0.25], ["Ir", "4c", 0, 0.7506, 0.25], ["Si", "4c", 0, 0.3214, 0.25]]}}, "values": {"formation_energy_eV_per_atom": -1.072, "energy_above_hull_meV_per_atom": 0, "cohesive_energy_eV_per_atom": 6.78, "band_gap_eV": 0.0, "states_at_fermi_level_per_eV_per_atom": 0.4, "unenhanced_sommerfeld_coefficient_mJ_per_K2_per_mol_of_atoms": 0.95, "density_g_per_cm3": 12.05, "volume_Å3_per_atom": 18.99, "magnetic_order": "none", "formation_energy_with_spin_orbit_eV_per_atom": -1.051, "band_gap_with_spin_orbit_eV": 0.0, "states_at_fermi_level_with_spin_orbit_per_eV_per_atom": 0.48, "dimensions_of_bonding": 3, "is_polar": false, "nearest_neighbours_Å": {"Ir–Si": 2.39, "La–Ir": 3.08}, "neighbours": {"La": "10 Ir at 3.08 to 3.40 Å and 4 Si at 3.25 Å", "Ir1": "1 Si at 2.39 Å, 2 Ir at 2.60 Å and 6 La (4 at 3.08 and 2 at 3.29 Å)", "Ir2": "4 Si at 2.42 Å, 4 Ir at 2.93 Å and 4 La (2 at 3.37 and 2 at 3.40 Å)", "Si": "5 Ir (1 at 2.39 and 4 at 2.42 Å) and 4 La at 3.25 Å"}, "shortest_distances_of_other_pairs_Å": {"Si–Si": 3.86}, "lowest_mixture_of_other_formulas": [{"formula": "LaIr2Si2", "space_group": "I4/mmm", "share_of_atoms": 0.625, "formation_energy_eV_per_atom": -1.125, "structure_is_from": "the Materials Project"}, {"formula": "LaIr2", "space_group": "Fd-3m", "share_of_atoms": 0.375, "formation_energy_eV_per_atom": -0.781, "structure_is_from": "the Materials Project"}], "energy_above_that_mixture_meV_per_atom": -76}, "notes_on_the_results": {"notes": ["Another structure of this formula, one built by analogy with a form of CeIr₂Si, in space group I4_1/amd, lies 4 meV per atom below the crystal, which counts as a tie, and has nearly the same volume.", "No lower state came from starting with parallel or opposed spins."]}, "run_times": {"relaxation_and_ground_state": ["The learned potential PET-MAD, first guess at the structure, which DFT may not use (8 atoms): 9 s on 4 vCPUs (Intel Xeon).", "Our DFT code, r²SCAN single point, 8 runs (8 atoms): from 11 s (64 k-points, spin-polarised) to 24 s (576 k-points) on 4 vCPUs (AMD EPYC), summing to 2.3 min.", "Our DFT code, r²SCAN single point, 4 runs (16 atoms, spin-polarised, light settings): from 13 s (100 k-points) to 15 s (120 k-points) on 16 vCPUs (AMD EPYC), summing to 57 s.", "Our DFT code, r²SCAN relaxation (8 atoms, 270 k-points, 5 steps): 10 s on 16 vCPUs (AMD EPYC).", "Our DFT code, r²SCAN single point with band energies (8 atoms, 320 k-points, bands at 254 k-points): 10 s on 16 vCPUs (AMD EPYC).", "Our DFT code, r²SCAN single point with density of states (8 atoms, 189 k-points, 1,512-point k-mesh for the density of states): 10 s on 16 vCPUs (AMD EPYC).", "Our DFT code, r²SCAN+SOC single point with density of states (8 atoms, 189 k-points, 1,512-point k-mesh for the density of states): 40 s on 16 vCPUs (AMD EPYC).", "Together these used 44 vCPU-minutes."]}}